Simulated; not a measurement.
{"formula": "RbPuGeTe3", "space_group": "P2_1/m", "property": "relaxed structure and formation energy", "method": {"name": "r²SCAN+rVV10", "program": "dft", "known_error": "On compounds of Pa to Cm in our tests, with or without rVV10, it missed over 50 measured formation enthalpies by 0.07 to 0.08 eV per atom and 147 volumes by 2.2% on average."}, "notes": ["A learned potential took the relaxation's first steps, and DFT finished it. No distortion of lower symmetry was looked for, except any that an order of spins or orbitals brings, so the crystal may be unstable against one.", "The values with spin–orbit coupling rest on a further run, with no atom moved and the spins started along c. All the others leave it out. With Pa to Cm we haven't tested the coupling's effect on the formation energy against measurement, and it can differ much between functionals and between programs.", "The hull is built from a list of measured and predicted phases of these elements, in the same method. Most of those were relaxed by a learned potential and then loosely by DFT, which in a few left the potential's cell as it was.", "In our tests the cohesive energies of Th to Cm missed by up to 1 eV per atom.", "The density takes Pu's mass number as 244.", "A label such as Te1 counts that element's sites, in the structure's order.", "Our list of phases has no other structure of this formula, so none was compared.", "A partly filled 5f shell has several states in r²SCAN, and a calculation can end in one that is up to 0.1 eV per atom above the lowest, with another gap and another ranking of the magnetic orders.", "The moments on plutonium are the spins alone, without the orbital moment, which opposes the spin and is usually as large or larger. The real moments on plutonium, and their order, may be quite different, or they may vanish. With five 5f electrons plutonium's real moment is about 1 μB at most, and with six it is zero, so a larger spin here doesn't mean a larger real moment.", "Plutonium has no stable isotope, so this crystal is radioactive.", "With moments on an open 5f shell, the gap in r²SCAN+rVV10 was typically one to two thirds of HSE06's in our tests, both without spin–orbit coupling, which may narrow them.", "With spin–orbit coupling a gap in r²SCAN+rVV10 is usually too narrow, so it needn't be nearer the real one than the gap without.", "r²SCAN+rVV10 can choose the wrong magnetic order, or give one to a crystal that really has none."], "caution": "Some of these results are doubtful; see the notes after them.", "values": {"formation_energy_eV_per_atom": -0.956, "energy_above_hull_meV_per_atom": 38, "cohesive_energy_eV_per_atom": 3.64, "band_gap_eV": 0.55, "gap_is_direct": true, "least_direct_gap_eV": 0.55, "density_g_per_cm3": 5.81, "volume_Å3_per_atom": 37.38, "magnetic_order": "ferromagnetic", "kind_of_order_is_decided_in_this_method": false, "net_moment_μB_per_formula_unit": 5.0, "formation_energy_with_spin_orbit_eV_per_atom": -0.936, "band_gap_with_spin_orbit_eV": 0.39, "dimensions_of_bonding": 3, "is_polar": false, "nearest_neighbours_Å": {"Ge–Te": 2.66, "Pu–Te": 3.11, "Rb–Te": 3.63}, "neighbours": {"Rb": "7 Te at 3.63 to 3.85 Å and 1 Ge at 3.68 Å", "Pu": "6 Te (2 at 3.11, 3 at 3.13 and 1 at 3.16 Å) [PuTe₆ octahedron, angles 86 to 93°]", "Ge": "3 Te (1 at 2.66 and 2 at 2.86 Å) and 2 Ge at 3.04 Å [GeTe₃, with angles of 98 and 102°]", "Te1": "1 Ge at 2.66 Å, 2 Pu at 3.13 Å and 2 Rb at 3.68 Å", "Te2": "3 Pu (2 at 3.11 and 1 at 3.13 Å) and 2 Rb at 3.63 Å", "Te3": "2 Ge at 2.86 Å (98° apart), 1 Pu at 3.16 Å and 3 Rb (2 at 3.81 and 1 at 3.85 Å)"}, "lowest_mixture_of_other_formulas": [{"formula": "PuTe2", "space_group": "P4/nmm", "share_of_atoms": 0.5, "formation_energy_eV_per_atom": -1.239, "structure_is_from": "the Materials Project"}, {"formula": "Rb3GeTe3", "space_group": "C2/c", "share_of_atoms": 0.389, "formation_energy_eV_per_atom": -0.963, "structure_is_by_analogy": true}, {"formula": "Ge", "share_of_atoms": 0.111}], "energy_above_that_mixture_meV_per_atom": 38}, "structure": {"cell": {"a": 9.275, "b": 4.315, "c": 11.945, "beta": 110.2}, "sites": [["Rb", "2e", 0.2322, 0.25, 0.2846], ["Pu", "2e", 0.6318, 0.25, 0.1628], ["Ge", "2e", 0.1203, 0.25, 0.5515], ["Te", "2e", 0.107, 0.25, 0.7706], ["Te", "2e", 0.6257, 0.25, 0.8989], ["Te", "2e", 0.6724, 0.25, 0.4365]], "relaxed_in": "r²SCAN+rVV10", "before_relaxation": {"source": "a calculated one from the Alexandria database", "space_group": "P2_1/m", "cell": {"a": 9.505, "b": 4.377, "c": 11.984, "beta": 110.56}, "sites": [["Rb", "2e", 0.2347, 0.25, 0.2806], ["Pu", "2e", 0.6395, 0.25, 0.1605], ["Ge", "2e", 0.121, 0.25, 0.5561], ["Te", "2e", 0.1085, 0.25, 0.7787], ["Te", "2e", 0.6058, 0.25, 0.8939], ["Te", "2e", 0.678, 0.25, 0.4309]]}}, "notes_on_the_results": {"notes": ["Through its 6 Te, Pu shares edges with 4 Pu and 2 Ge. Through its 3 Te, Ge shares edges with 2 Pu, and corners with 2 Ge (Ge–Te–Ge 98°). That count leaves out Rb.", "The formation energy is relative to bcc Rb, distorted δ-Pu (not its usual form, antiferromagnetic in r²SCAN+rVV10, unlike the real metal), diamond Ge and trigonal Te.", "The magnetic order is undecided, since the lowest states are too close to rank with confidence.", "The band gap is direct, at the zone-boundary point k = (0, 0, 0.5). Both edges of the gap belong to the majority spin. Here k is in the reciprocal axes of the conventional cell.", "Spin–orbit coupling changes the gap by at most a third, and on average narrows the direct gaps by under a third of the least one, so the bands are taken not to be inverted by it."]}, "run_times": {"relaxation_and_ground_state": ["The learned potential PET-OMat, first guess at the structure, which DFT may not use (12 atoms): 10 s on 4 vCPUs (AMD EPYC).", "r²SCAN+rVV10 single point, 3 runs (12 atoms, spin-polarised): from 1.9 min (24 k-points) to 6.9 min (30 k-points, light settings) on 4 vCPUs, summing to 11 min.", "r²SCAN+rVV10 single point, 13 runs (spin-polarised): from 32 s (12 atoms, 36 k-points, light settings) to 9.4 min (48 atoms, 18 k-points, light settings) on 16 vCPUs, summing to 29 min.", "r²SCAN+rVV10 relaxation, 6 runs (spin-polarised): from 4.0 min (12 atoms, 128 k-points, 2 steps) to 1.9 h (48 atoms, 12 k-points, 15 steps) on 16 vCPUs, summing to 3.0 h.", "r²SCAN+rVV10 single point with band energies, 3 runs (12 atoms, spin-polarised): from 1.7 min (30 k-points, bands at 16 k-points) to 2.9 min (128 k-points, bands at 115 k-points) on 16 vCPUs (Intel Xeon), summing to 7.0 min.", "r²SCAN+rVV10+SOC single point with band energies, 2 runs (12 atoms, 30 k-points): 18 min (bands at 16 k-points) and 27 min (with a search for the band edges over many further k-points) on 16 vCPUs (Intel Xeon).", "Together these used 71 vCPU-hours."]}}